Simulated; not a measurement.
{"formula": "Ba2ErInS5", "space_group": "Cmc2_1", "property": "orbital make-up of the electronic states", "method": {"name": "r²SCAN+rVV10, with Löwdin's projections of the states", "program": "our DFT code", "known_error": "In our tests on 61 crystals, our DFT code and VASP agreed within 0.05 eV on a centre and 1 point on a share nine times in ten, but another choice of orbitals often changes a share by 10 to 60% of itself, and typically moves a centre by 0.1 eV, or by 0.3 for an early metal's d and 0.7 for a metal's p."}, "notes": ["Our DFT code projects the states on free atoms' orbitals, made orthogonal by Löwdin's method, and our own script averages over energy, so counts and shares are approximate.", "A shell's centre is the mean energy of the middle 80% of its filled states, over all its element's atoms, and its marks are the means around their 10% and 90% points. Its count includes its share of the bonds, so a formally empty shell has one too.", "Energies are from the valence-band top, and states are counted down to −17 eV. A shell may have gaps between its marks, so its centre is a mean and needn't be a level. Weight in a distant band can pull a mark far out, and the centre too.", "The shares of the highest filled and the lowest empty state are means over any states that are degenerate with them. Those within 0.3 eV can differ, since a flatter band nearby can outweigh that state.", "The rest of the states lies in shells that aren't named, such as most elements' outer s, or in no orbital, as between the atoms. Most metals' empty p shells aren't projected on, so their neighbours' counts and shares take in part of that weight.", "The empty d shell of Ba is projected on for the shares, and not for the counts.", "The d shells of Ba and Er are wide enough to take in part of the neighbours' states, so their weight in the filled states can be too high.", "These states are calculated without spin–orbit coupling, which would split Ba 5p and In 5p.", "The remaining notes are on the crystal's structure and ground state.", "Er is calculated as trivalent, with its 4f electrons held in the core, so their moment and levels are left out. Its PAW file is pslibrary's, regenerated with an added f projector that was set by agreement with VASP.", "The gap in r²SCAN+rVV10 is usually too narrow, but the 4f levels that are left out, above all Pr's and Tb's, can really lie inside a wide gap, and make the real one narrower still."], "values": {"filled_shells": {"Ba 5p": {"electrons_per_atom": 6.0, "centre_eV": -11.61, "lower_mark_eV": -12.4, "upper_mark_eV": -10.4}, "Er 5d": {"electrons_per_atom": 1.8, "centre_eV": null, "lower_mark_eV": null, "upper_mark_eV": -0.9}, "In 5s": {"electrons_per_atom": 0.9, "centre_eV": -6.16, "lower_mark_eV": -12.5, "upper_mark_eV": -3.8}, "In 5p": {"electrons_per_atom": 1.6, "centre_eV": null, "lower_mark_eV": null, "upper_mark_eV": -1.7}, "S 3p": {"electrons_per_atom": 5.0, "centre_eV": -1.52, "lower_mark_eV": -3.4, "upper_mark_eV": -0.5}}, "shares_within_0.3_eV_of_the_valence_band_top_percent": {"S 3p": 91, "Ba 5d": 4, "Er 5d": 2, "In 5p": 1, "the rest": 3}, "shares_within_0.3_eV_of_the_conduction_band_bottom_percent": {"In 5s": 36, "S 3p": 22, "Ba 5d": 10, "In 5p": 8, "Er 5d": 5, "the rest": 18}, "shares_of_the_highest_filled_state_percent": {"S 3p": 94, "Ba 5d": 2, "Er 5d": 1, "In 5p": 1, "the rest": 2}, "shares_of_the_lowest_empty_state_percent": {"In 5s": 40, "S 3p": 20, "In 5p": 8, "Ba 5d": 7, "Er 5d": 2, "the rest": 24}}, "structure": {"cell": {"a": 4.098, "b": 17.943, "c": 12.866}, "sites": [["Ba", "4a", 0, 0.1156, 0], ["Ba", "4a", 0, 0.1347, 0.3709], ["Er", "4a", 0, 0.2121, 0.6645], ["In", "4a", 0, 0.4508, 0.2407], ["S", "4a", 0, 0.052, 0.6312], ["S", "4a", 0, 0.2895, 0.0287], ["S", "4a", 0, 0.3145, 0.3076], ["S", "4a", 0, 0.3566, 0.6822], ["S", "4a", 0, 0.4947, 0.911]], "relaxed_in": "r²SCAN+rVV10", "starting_structure": "a calculated one from the Alexandria database"}, "ground_state": {"method": "r²SCAN+rVV10", "program": "our DFT code", "energy_above_hull_meV_per_atom": 5, "magnetic_order_without_4f_moments": "none"}, "notes_on_the_results": {"notes": ["Part of Er 5d lies far down, among the s bands, which pull its lower mark down to −11.3 eV, and can pull its centre too, which comes out at −3.09 eV, so neither is given as a value.", "Part of In 5p lies far down, among the s bands, which pull its lower mark down to −12.3 eV, and can pull its centre too, which comes out at −5.58 eV, so neither is given as a value.", "The highest energy at which Ba 5p holds most of the states is −11.29 eV, with no empty range between that and the next filled states."]}, "run_times": {"this_property": ["Our DFT code, r²SCAN+rVV10 single point with density of states, 2 runs (18 atoms, 147 k-points, 980-point k-mesh for the density of states): 93 s to 3.0 min each on 16 vCPUs.", "Of these, the runs added for the analysis of the shells (methods run: r²SCAN+rVV10) used 49 vCPU-minutes.", "Of these, the runs added for the analysis of the band edges (methods run: r²SCAN+rVV10) used 25 vCPU-minutes.", "A calculation may also rest on runs that weren't added for it."]}}